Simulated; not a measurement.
{"material": "amorphous Zn₀.₆La₀.₄O₁.₂ on Si", "family": "amorphous insulators on silicon, germanium and other cubic channels", "design": {"channel": "Si", "host": "Zn", "guest": "La", "share": 0.4, "nitrogen": 0}, "what": "one cell of amorphous Zn₀.₆La₀.₄O₁.₂", "formula": "La20Zn30O60", "method": "Quenched from the melt with the learned potential PET-MAD, which also gave the vibrations, and relaxed with its cell in r²SCAN (our DFT code). The gap with vibrations is from one snapshot, so its difference from the gap at rest is noisy. A gap is at Γ. It passes over one filled level for every 20 anions, and up to as many empty ones that are spread over fewer than ten atoms. The optical permittivity is from r²SCAN in VASP.", "check_against_measurements": {"summary": "This method failed its check, against internal photoemission from one group on 12 channels and photoemission from seven groups on silicon. Between channels, a change in the insulator's conduction edge over the channel's valence edge was 0.68 eV off (root mean square), where 0.5 was allowed and predicting no change gives 0.70. A change of insulator was 0.69 eV off for electrons, against 0.64, and 0.87 for holes, against 0.92. Without silica, both were about twice as far off as predicting no change. Against internal photoemission, the conduction edges of insulators other than silica lay 0.5 eV too low on silicon, on average, and 0.5 eV too high on germanium. Barriers for holes were 0.7 eV too high on average, and Al₂O₃'s and HfO₂'s on silicon 0.9 to 2.3 eV too high. Nine of the alloy channels weren't compared, SiGe among them. The channel's gap, which the barrier for electrons subtracts, is unchecked, as are the density, the permittivity and the bonds.", "properties": {}}, "caveats": ["By our own rule, a cell is partly crystallised if its cations' strongest Bragg peak is over half a perfect crystal's. Glassy ones have 0.15 to 0.4 of it, and some lie between.", "The hybrid's gaps of these glasses can miss those of real films by about 2 eV either way. Silica's is 9.9 eV against a measured 8.9 (Afanas'ev and Stesmans, 2000)."], "quench_ps": 15.3, "partly_crystallised": false, "density_g_cm3": 5.965, "optical_permittivity_zz": 4.1, "gap_ev": {"r2scan": 2.774, "hse06": 3.865, "dielectric_dependent_pbe0": 4.539, "dielectric_dependent_pbe0_with_vibrations": 4.481}, "cations": {"La": {"anions_around": 6.8, "median_bond_angstrom": 2.475}, "Zn": {"anions_around": 3.933, "median_bond_angstrom": 1.969}}, "largest_force_left_ev_angstrom": 0.043, "structure_from_learned_potential": {"lattice_angstrom": [[11.665, 0.0, 0.0], [0.0, 11.665, 0.0], [0.0, 0.0, 11.665]], "sites_fractional": [["La", 0.9678, 0.071, 0.1283], ["O", 0.9853, 0.8678, 0.1705], ["Zn", 0.8715, 0.251, 0.9388], ["La", 0.4644, 0.412, 0.0435], ["O", 0.7728, 0.8237, 0.731], ["O", 0.1005, 0.8402, 0.4203], ["O", 0.0407, 0.2253, 0.9895], ["Zn", 0.0255, 0.2338, 0.7319], ["Zn", 0.114, 0.8433, 0.74], ["O", 0.8045, 0.2019, 0.0791], ["Zn", 0.0668, 0.5613, 0.7097], ["O", 0.1556, 0.1439, 0.7771], ["O", 0.3785, 0.3189, 0.4777], ["O", 0.5077, 0.7941, 0.6911], ["Zn", 0.7235, 0.3265, 0.1517], ["La", 0.2251, 0.0153, 0.9377], ["Zn", 0.8277, 0.6778, 0.8214], ["O", 0.3557, 0.8991, 0.3442], ["La", 0.6682, 0.6802, 0.6018], ["Zn", 0.2453, 0.9074, 0.4753], ["O", 0.686, 0.4805, 0.0957], ["La", 0.6172, 0.6084, 0.2538], ["La", 0.8195, 0.3181, 0.576], ["O", 0.876, 0.4266, 0.9444], ["Zn", 0.2529, 0.2191, 0.4209], ["O", 0.8235, 0.6214, 0.272], ["O", 0.4863, 0.054, 0.5577], ["O", 0.1537, 0.5417, 0.5637], ["O", 0.8068, 0.9812, 0.9933], ["Zn", 0.0912, 0.3908, 0.518], ["Zn", 0.4537, 0.2229, 0.5857], ["O", 0.8224, 0.0203, 0.2691], ["O", 0.8676, 0.2087, 0.7765], ["O", 0.8027, 0.1045, 0.5306], ["La", 0.6625, 0.0588, 0.1332], ["La", 0.5129, 0.1562, 0.8816], ["O", 0.606, 0.7357, 0.4176], ["Zn", 0.4978, 0.4323, 0.7568], ["O", 0.209, 0.081, 0.5061], ["O", 0.9987, 0.3988, 0.1849], ["O", 0.0174, 0.1653, 0.3017], ["Zn", 0.4515, 0.0241, 0.3939], ["La", 0.2556, 0.3286, 0.8199], ["O", 0.017, 0.2463, 0.5633], ["O", 0.068, 0.4, 0.7642], ["La", 0.1643, 0.7953, 0.2217], ["La", 0.3301, 0.5048, 0.3711], ["Zn", 0.7394, 0.8306, 0.0202], ["Zn", 0.922, 0.3017, 0.3031], ["O", 0.683, 0.5888, 0.8174], ["La", 0.2394, 0.6283, 0.9599], ["O", 0.3528, 0.5076, 0.8191], ["O", 0.2712, 0.8273, 0.0398], ["Zn", 0.7152, 0.4549, 0.9181], ["Zn", 0.2417, 0.061, 0.6684], ["La", 0.8227, 0.8254, 0.307], ["O", 0.5365, 0.47, 0.3649], ["Zn", 0.0626, 0.4821, 0.3107], ["O", 0.5927, 0.0769, 0.3234], ["O", 0.1903, 0.074, 0.1227], ["O", 0.0515, 0.9132, 0.8903], ["O", 0.4216, 0.6707, 0.2454], ["O", 0.3585, 0.3883, 0.2051], ["O", 0.946, 0.4322, 0.4295], ["O", 0.6516, 0.0457, 0.7625], ["O", 0.997, 0.9277, 0.6486], ["O", 0.8449, 0.733, 0.4842], ["O", 0.7559, 0.2863, 0.3205], ["O", 0.4522, 0.6241, 0.0087], ["O", 0.4287, 0.2708, 0.7376], ["O", 0.0787, 0.6703, 0.0701], ["Zn", 0.4285, 0.9387, 0.6709], ["Zn", 0.3505, 0.0744, 0.165], ["O", 0.5694, 0.2514, 0.1245], ["Zn", 0.6213, 0.8819, 0.7846], ["Zn", 0.4452, 0.7621, 0.3892], ["Zn", 0.8535, 0.5709, 0.4334], ["O", 0.3475, 0.2446, 0.9768], ["O", 0.3568, 0.1489, 0.3062], ["Zn", 0.9993, 0.8063, 0.0062], ["Zn", 0.7461, 0.124, 0.3749], ["O", 0.739, 0.4992, 0.5361], ["O", 0.4635, 0.0193, 0.0636], ["O", 0.5057, 0.5358, 0.6269], ["O", 0.6675, 0.8195, 0.173], ["O", 0.6204, 0.2706, 0.5523], ["O", 0.1495, 0.6151, 0.3112], ["O", 0.5861, 0.3598, 0.8804], ["La", 0.864, 0.9998, 0.7996], ["La", 0.1813, 0.2909, 0.1477], ["O", 0.1673, 0.6894, 0.7798], ["O", 0.2603, 0.8862, 0.6452], ["Zn", 0.1442, 0.6824, 0.4685], ["O", 0.1827, 0.4369, 0.9964], ["La", 0.4602, 0.8141, 0.098], ["O", 0.5924, 0.8214, 0.9355], ["La", 0.906, 0.5595, 0.1001], ["La", 0.0088, 0.0599, 0.4741], ["Zn", 0.9196, 0.7865, 0.6173], ["La", 0.5178, 0.2725, 0.3219], ["O", 0.374, 0.0348, 0.7979], ["O", 0.1741, 0.3599, 0.3664], ["O", 0.8542, 0.7198, 0.9778], ["O", 0.322, 0.6906, 0.4797], ["La", 0.3451, 0.6616, 0.6699], ["Zn", 0.5826, 0.4358, 0.5204], ["O", 0.9263, 0.6408, 0.6982], ["Zn", 0.649, 0.0947, 0.602], ["Zn", 0.0371, 0.3904, 0.9321], ["Zn", 0.5675, 0.658, 0.9026]]}, "structure_after_r2scan": {"lattice_angstrom": [[11.802, 0.035, 0.225], [0.035, 11.474, 0.511], [0.225, 0.511, 11.744]], "sites_fractional": [["La", 0.9616, 0.0764, 0.1258], ["O", 0.9689, 0.8659, 0.1689], ["Zn", 0.8338, 0.2605, 0.9182], ["La", 0.4694, 0.4153, 0.0225], ["O", 0.7745, 0.8363, 0.7051], ["O", 0.1036, 0.8415, 0.4234], ["O", 0.0778, 0.2021, 0.9982], ["Zn", 0.0351, 0.2361, 0.7287], ["Zn", 0.0887, 0.8069, 0.7656], ["O", 0.8039, 0.2087, 0.0716], ["Zn", 0.0708, 0.5546, 0.7204], ["O", 0.1644, 0.1373, 0.7676], ["O", 0.3735, 0.311, 0.4785], ["O", 0.5067, 0.7815, 0.7151], ["Zn", 0.72, 0.3297, 0.1449], ["La", 0.2147, 0.0187, 0.948], ["Zn", 0.8267, 0.6986, 0.8123], ["O", 0.3697, 0.9217, 0.3574], ["La", 0.6661, 0.6818, 0.5948], ["Zn", 0.2446, 0.9058, 0.4765], ["O", 0.6825, 0.4888, 0.0822], ["La", 0.6096, 0.614, 0.2286], ["La", 0.82, 0.3126, 0.5777], ["O", 0.8777, 0.4253, 0.9414], ["Zn", 0.2512, 0.2176, 0.4261], ["O", 0.81, 0.6203, 0.2636], ["O", 0.4893, 0.0451, 0.586], ["O", 0.1436, 0.5361, 0.5678], ["O", 0.8072, 0.9936, 0.9915], ["Zn", 0.0868, 0.3936, 0.5089], ["Zn", 0.4522, 0.2223, 0.5936], ["O", 0.8206, 0.0242, 0.2819], ["O", 0.872, 0.2112, 0.7734], ["O", 0.8033, 0.1086, 0.5307], ["La", 0.6584, 0.0597, 0.1468], ["La", 0.5129, 0.1432, 0.896], ["O", 0.6084, 0.7486, 0.412], ["Zn", 0.5102, 0.4192, 0.7521], ["O", 0.1927, 0.0737, 0.4976], ["O", 0.0076, 0.4084, 0.1751], ["O", 0.0208, 0.1758, 0.2853], ["Zn", 0.4775, 0.0038, 0.4339], ["La", 0.2573, 0.3244, 0.8267], ["O", 0.0141, 0.2441, 0.5628], ["O", 0.0684, 0.3918, 0.7774], ["La", 0.153, 0.8077, 0.2141], ["La", 0.3297, 0.5122, 0.3648], ["Zn", 0.7391, 0.839, 0.0175], ["Zn", 0.9211, 0.3114, 0.2939], ["O", 0.6913, 0.6027, 0.8052], ["La", 0.239, 0.618, 0.9767], ["O", 0.3725, 0.4928, 0.8293], ["O", 0.2632, 0.819, 0.036], ["Zn", 0.7182, 0.4681, 0.9115], ["Zn", 0.1715, 0.0238, 0.6611], ["La", 0.8053, 0.822, 0.3074], ["O", 0.5362, 0.4742, 0.3587], ["Zn", 0.07, 0.4882, 0.2933], ["O", 0.5909, 0.0846, 0.3407], ["O", 0.189, 0.021, 0.1511], ["O", 0.0501, 0.9113, 0.8877], ["O", 0.4235, 0.6917, 0.2386], ["O", 0.3663, 0.4153, 0.1917], ["O", 0.9459, 0.4318, 0.4169], ["O", 0.6587, 0.0548, 0.7683], ["O", 0.0107, 0.9365, 0.6479], ["O", 0.8526, 0.7265, 0.4855], ["O", 0.7576, 0.2952, 0.308], ["O", 0.458, 0.6284, 0.9964], ["O", 0.4346, 0.2605, 0.7455], ["O", 0.0706, 0.6671, 0.0753], ["Zn", 0.4071, 0.9368, 0.7071], ["Zn", 0.3437, 0.0354, 0.2105], ["O", 0.5711, 0.2535, 0.1256], ["Zn", 0.6241, 0.8908, 0.767], ["Zn", 0.4484, 0.7664, 0.3788], ["Zn", 0.8489, 0.5672, 0.421], ["O", 0.3493, 0.2364, 0.9813], ["O", 0.333, 0.1763, 0.2839], ["Zn", 0.9908, 0.8085, 0.0131], ["Zn", 0.7435, 0.1337, 0.3779], ["O", 0.7408, 0.4994, 0.5393], ["O", 0.4707, 0.0198, 0.098], ["O", 0.5103, 0.5328, 0.6206], ["O", 0.6608, 0.8295, 0.167], ["O", 0.6182, 0.2695, 0.5499], ["O", 0.1553, 0.6197, 0.3147], ["O", 0.6092, 0.3527, 0.8724], ["La", 0.8636, 0.0008, 0.7974], ["La", 0.1979, 0.2788, 0.1576], ["O", 0.1836, 0.667, 0.7914], ["O", 0.266, 0.881, 0.6479], ["Zn", 0.1435, 0.6802, 0.4691], ["O", 0.1812, 0.4261, 0.9941], ["La", 0.4556, 0.8242, 0.0636], ["O", 0.608, 0.8268, 0.9242], ["La", 0.8977, 0.5588, 0.0909], ["La", 0.0017, 0.0632, 0.4578], ["Zn", 0.9267, 0.8026, 0.5982], ["La", 0.5023, 0.2759, 0.3138], ["O", 0.3935, 0.993, 0.8561], ["O", 0.1768, 0.3659, 0.3645], ["O", 0.8526, 0.7305, 0.9672], ["O", 0.3237, 0.69, 0.4773], ["La", 0.3488, 0.6569, 0.6694], ["Zn", 0.5876, 0.4388, 0.5101], ["O", 0.9685, 0.6868, 0.7244], ["Zn", 0.6491, 0.1015, 0.6079], ["Zn", 0.0338, 0.3656, 0.9504], ["Zn", 0.559, 0.6762, 0.8704]]}, "run_times": ["r²SCAN and HSE06 on the channel's crystal in our DFT code (8 atoms): 26 s on 16 vCPUs (Intel Xeon).", "melt, quench and vibrations of the glass with PET-MAD, 6 runs (110 atoms): 970 to 1,112 s each on 4 vCPUs (Intel Xeon).", "r²SCAN relaxation of the glass in our DFT code, 6 runs (110 atoms): 171 to 630 s each on 16 vCPUs (AMD EPYC, Intel Xeon).", "levels of the glass in our DFT code, once with HSE06 and twice with dielectric-dependent PBE0, 6 runs (110 atoms): 381 to 832 s each on 16 vCPUs (AMD EPYC).", "melt and quench of the insulator on the channel with PET-MAD, 10 runs (225 atoms): 616 to 3,151 s each on 16 vCPUs (AMD EPYC, Intel Xeon).", "r²SCAN relaxation of the stack in our DFT code, 10 runs (225 atoms): 190 to 814 s each on 16 vCPUs (AMD EPYC, Intel Xeon)."]}